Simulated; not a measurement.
{"formula": "Hf2B3", "space_group": "Cmcm", "property": "plasma frequency and Fermi velocity", "method": {"name": "r²SCAN", "program": "The DFT code and BoltzTraP2 26.3.1", "known_error": "In our tests on 28 metals, its plasma frequencies missed the measured ones by 13% in the median and were mostly too high, most of all in the magnets Fe and FeSn, at 1.7 and 2.6 times the measured."}, "notes": ["BoltzTraP2 interpolated the bands from 872 irreducible k-points. The sums over the Fermi surface are at 300 K, without spin–orbit coupling. The plasma frequency is Drude's, unscreened. All electrons are taken to have one mean free path λ, which isn't calculated. Correlations that make electrons heavier are left out."], "values": {"plasma_frequency_eV": 4.3, "rms_fermi_velocity_1e5_m_per_s": 6.02, "resistivity_times_mean_free_path_1e-16_ohm_m2": 16.9, "lowest_plasma_frequency_eV": 3.8, "highest_plasma_frequency_eV": 5.11, "resistivity_times_mean_free_path_along_best_axis_1e-16_ohm_m2": 11.7, "resistivity_times_mean_free_path_along_worst_axis_1e-16_ohm_m2": 22.6}, "structure": {"cell": {"a": 3.479, "b": 20.104, "c": 3.168}, "sites": [["Hf", "4c", 0, 0.0678, 0.25], ["Hf", "4c", 0, 0.7976, 0.25], ["B", "4c", 0, 0.3868, 0.25], ["B", "4c", 0, 0.4774, 0.25], ["B", "4c", 0, 0.6601, 0.25]], "relaxed_in": "r²SCAN", "starting_structure": "a calculated one, made by putting other elements into a structure from the Materials Project or the Crystallography Open Database and relaxing it with the learned potential PET-OMat"}, "ground_state": {"method": "r²SCAN", "program": "dft", "energy_above_hull_meV_per_atom": 7, "magnetic_order": "none"}, "notes_on_the_results": {"notes": ["The plasma frequency is 5.11 eV along c, 3.86 along b and 3.80 along a, with a root mean square of 4.30. On their own k-mesh, these sums have 0.22 states per eV and atom at the Fermi level.", "The resistivity times λ is 11.7 × 10⁻¹⁶ Ω m² along c, 20.8 along b and 22.6 along a, with a harmonic mean of 16.9."]}, "run_times": {"this_property": ["r²SCAN single point with band energies (10 atoms, 384 k-points, bands at 134 k-points): 18 s on 4 vCPUs (AMD EPYC).", "r²SCAN single point with band energies, 4 runs (10 atoms, 384 k-points): from 10 s (bands at 320 k-points) to 33 s (bands at 872 k-points) on 16 vCPUs (AMD EPYC), summing to 67 s.", "BoltzTraP2, band interpolation and Boltzmann transport, 3 runs (10 atoms): from 4 s (3 bands, 134 irreducible k-points) to 8 s (4 bands, 872 irreducible k-points) on 4 vCPUs (AMD EPYC), summing to 17 s.", "Together these used 20 vCPU-minutes."]}}